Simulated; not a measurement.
{"formula": "Y5Sb4S", "space_group": "I4/m", "property": "plasma frequency and Fermi velocity", "method": {"name": "r²SCAN+rVV10", "program": "The DFT code and BoltzTraP2 26.3.1", "known_error": "In our tests on 28 metals, its plasma frequencies missed the measured ones by 13% in the median and were mostly too high, most of all in the magnets Fe and FeSn, at 1.7 and 2.6 times the measured."}, "notes": ["BoltzTraP2 interpolated the bands from 282 irreducible k-points. The sums over the Fermi surface are at 300 K, without spin–orbit coupling. The plasma frequency is Drude's, unscreened. All electrons are taken to have one mean free path λ, which isn't calculated. Correlations that make electrons heavier are left out."], "structure": {"cell": {"a": 9.569, "c": 6.084}, "sites": [["Y", "2a", 0, 0, 0], ["Y", "8h", 0.2115, 0.4015, 0], ["Sb", "8h", 0.0954, 0.6989, 0], ["S", "2b", 0, 0, 0.5]], "relaxed_in": "r²SCAN+rVV10", "starting_structure": "a calculated one from the Alexandria database"}, "values": {"plasma_frequency_eV": 3.17, "rms_fermi_velocity_1e5_m_per_s": 7.21, "resistivity_times_mean_free_path_1e-16_ohm_m2": 35.6, "lowest_plasma_frequency_eV": 3.12, "highest_plasma_frequency_eV": 3.28, "resistivity_times_mean_free_path_along_best_axis_1e-16_ohm_m2": 33.2, "resistivity_times_mean_free_path_along_worst_axis_1e-16_ohm_m2": 36.9}, "ground_state": {"method": "r²SCAN+rVV10", "program": "dft", "energy_above_hull_meV_per_atom": 23, "magnetic_order": "none"}, "notes_on_the_results": {"notes": ["The plasma frequency is 3.12 eV in the ab plane and 3.28 along c, with a root mean square of 3.17. On their own k-mesh, these sums have 0.21 states per eV and atom at the Fermi level.", "The resistivity times λ is 36.9 × 10⁻¹⁶ Ω m² in the ab plane and 33.2 along c, with a harmonic mean of 35.6."]}, "run_times": {"this_property": ["r²SCAN+rVV10 single point with band energies, 5 runs (10 atoms, 160 k-points): from 7 s (bands at 42 k-points) to 19 s (bands at 320 k-points) on 16 vCPUs (AMD EPYC), summing to 70 s.", "BoltzTraP2, band interpolation and Boltzmann transport, 3 runs (10 atoms, 7 bands): from 5 s (42 irreducible k-points) to 10 s (282 irreducible k-points) on 4 vCPUs (Intel Xeon), summing to 21 s.", "Together these used 20 vCPU-minutes."]}}